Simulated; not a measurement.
{"formula": "Cu2NiF8", "space_group": "P2_1/c", "property": "magnetic ground state among collinear orders", "method": {"name": "r²SCAN+U (U = 2.4 eV on Ni)", "program": "dft", "known_error": "On oxides and halides with a U in our tests, it told rightly whether a magnet has a net moment or is an antiferromagnet in 158 of 184, missed measured ordered moments by 0.3 μB on average, and gave an order to 10 of 11 that really have none. Its competing phases and elements may have used any of our builds. Put on one zero, their energies agreed within 0.13 meV per atom in nine of ten, but about one magnetic run in fifty ended in another state."}, "notes": ["The moments are spins alone, and a site's is that within a sphere whose radius is about 0.4 of its atom's shortest bond.", "In our tests on five chlorides and bromides, the gap in r²SCAN with a U was up to 1.5 eV too narrow. We have tested no fluoride, whose gap may be several eV too narrow."], "caution": "Some of these results are doubtful; see the notes after them.", "values": {"magnetic_order": "antiferromagnetic", "kind_of_order_is_decided_in_this_method": false, "net_moment_μB_per_formula_unit": 0.0, "site_moments_μB": {"Ni": [1.71, -1.71]}, "list_of_orders": [{"order": "spins opposed in all of the Ni–Ni pairs at 4.92 Å, none at 5.25 Å and half at 5.81 Å", "energy_meV_per_magnetic_atom": -0.5}, {"order": "spins opposed in none of the Ni–Ni pairs at 4.92 Å, all at 5.25 Å and none at 5.81 Å", "energy_meV_per_magnetic_atom": -0.4}, {"order": "the ground state's order (spins opposed in none of the Ni–Ni pairs at 4.92 Å, none at 5.25 Å and all at 5.81 Å)", "energy_meV_per_magnetic_atom": -0.4}, {"order": "spins opposed in none of the Ni–Ni pairs at 4.92 Å, none at 5.25 Å and half at 5.81 Å", "energy_meV_per_magnetic_atom": -0.3}, {"order": "parallel spins", "energy_meV_per_magnetic_atom": 0}]}, "structure": {"cell": {"a": 5.248, "b": 4.923, "c": 10.528, "beta": 108.73}, "sites": [["Cu", "4e", 0.3701, 0.2422, 0.3151], ["Ni", "2a", 0, 0, 0], ["F", "4e", 0.0806, 0.2012, 0.1725], ["F", "4e", 0.1672, 0.219, 0.4209], ["F", "4e", 0.3404, 0.7113, 0.543], ["F", "4e", 0.4289, 0.7521, 0.2892]], "relaxed_in": "r²SCAN+U (U = 2.4 eV on Ni)", "starting_structure": "a guess, made by putting other elements into another crystal's structure, and relaxing or resizing it with learned potentials"}, "ground_state": {"method": "r²SCAN+U", "program": "dft", "energy_above_hull_meV_per_atom": 95}, "notes_on_the_results": {"notes": ["By their coarse meshes of k-points, the list's energies can be several meV off.", "The lowest orders that were compared lie within 1 meV per magnetic atom of each other, so in this method the crystal would order only below about 10 K, if at all, unless other pairs of spins couple more strongly.", "The crystal's relaxation moved far from the starting structure.", "The magnetic order is undecided, since the lowest states are too close to rank with confidence. One of them has a net moment of 2.0 μB per formula unit, and the values are for another. Spins are parallel out to 5.25 Å, and opposed in all of the Ni–Ni pairs at 5.81 Å and in all at 6.60 Å. The spins form alternating (001) layers, 5.0 Å apart.", "This is the lowest state found from nine collinear starts. The list's distances and energies, per Ni, are from rougher runs with fewer k-points, on the structure relaxed from parallel spins. With the full k-points, and relaxed only where that promised a gain, this state lies 0.4 meV per Ni below parallel spins. Relaxing this order promised next to no gain, so its structure is the one to which the parallel start relaxed. The order that is lowest in the list has no final run to set against this one, so the pattern of the opposed spins is in doubt. In the rougher runs, an opposed order at +0.9 meV per Ni has a gap in r²SCAN+U that is 0.06 eV wider than parallel spins'. The list leaves out further states, from −0.1 up."]}}